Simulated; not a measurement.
{"formula": "SrP2O6", "space_group": "P2_1/c", "property": "Seebeck coefficient against doping and temperature", "of": {"carriers": "holes"}, "method": {"name": "Boltzmann equation at a constant relaxation time, on HSE06's bands with spin–orbit coupling, as our own script fitted them to its levels and r²SCAN's", "program": "The DFT code and BoltzTraP2 26.3.1", "known_error": "In our only tests with gaps over 1 eV in r²SCAN, on three oxides and TiCoSb, whose gaps reach 2.2 eV, it fell short of all 14 measured coefficients, typically by a third. Our checks add no k-points between the lines that a note describes, so a value can occasionally be off by several times what they show, above all where many bands cross near an edge, as in a supercell."}, "notes": ["Each mass is that of one parabolic band with as many holes and the same conductivity or Seebeck coefficient.", "The values without an axis are for grains of all orientations side by side. In so low a symmetry the axes are the conductivity's principal ones, which are found anew at each doping and temperature.", "While one sign of carrier conducts, the coefficient depends on how the relaxation time changes with energy, and not on its length. The second set of values has scattering in proportion to the density of states, which in doped crystals missed measurements by more, nearly always falling short, and sometimes had the wrong sign.", "Doping only moves the Fermi level in the static crystal's bands, which is crude at 10²¹ per cm³. Phonon drag and polarons are left out, and whether the crystal can be so doped or so heated isn't calculated.", "The remaining notes are on the crystal's structure and ground state.", "The gap in r²SCAN is typically 20 to 30% too narrow, by our tests."], "caution": "Some of these results are doubtful; see the notes after them.", "values": {"net_doping_per_cm3": [1e+18, 1e+19, 1e+20, 1e+21], "seebeck_coefficient_microvolt_per_K": {"300 K": [744, 546, 348, 157], "600 K": [805, 607, 408, 210], "900 K": [834, 636, 437, 238]}, "seebeck_coefficient_with_scattering_by_density_of_states_microvolt_per_K": {"300 K": [691, 493, 295, 103], "600 K": [771, 573, 374, 178], "900 K": [812, 614, 416, 218]}, "seebeck_coefficient_by_axis_microvolt_per_K": {"best conducting": {"300 K": [754, 556, 359, 168], "600 K": [812, 614, 415, 216], "900 K": [839, 640, 442, 242]}, "second": {"300 K": [735, 536, null, 147], "600 K": [799, 601, 402, null], "900 K": [null, null, null, null]}, "third": {"300 K": [740, 542, 344, 151], "600 K": [799, 601, 402, 204], "900 K": [829, 631, 432, 233]}}, "conductivity_over_relaxation_time_1e18_per_ohm_m_s": {"300 K": [0.0022, 0.022, 0.22, 1.8], "600 K": [0.0011, 0.011, 0.11, 1.0], "900 K": [0.00073, 0.0073, 0.073, 0.67]}, "conductivity_over_relaxation_time_by_axis_1e18_per_ohm_m_s": {"best conducting": {"300 K": [0.0027, 0.027, 0.27, 2.3], "600 K": [0.0015, 0.015, 0.15, 1.4], "900 K": [0.001, 0.01, 0.1, 0.94]}, "second": {"300 K": [0.0027, 0.027, 0.27, 2.2], "600 K": [0.0013, 0.013, 0.13, null], "900 K": [null, null, null, null]}, "third": {"300 K": [0.0011, 0.011, 0.11, 0.92], "600 K": [0.00055, 0.0055, 0.054, 0.49], "900 K": [0.00035, 0.0035, 0.035, 0.32]}}, "fermi_level_below_the_valence_band_top_eV": {"300 K": [-0.17, -0.11, -0.05, 0.02], "600 K": [-0.4, -0.29, -0.17, -0.04], "900 K": [-0.65, -0.47, -0.29, -0.11]}, "conductivity_mass_in_electron_masses": {"300 K": [13, 13, 13, 16], "600 K": [25, 25, 25, 28], "900 K": [39, 39, 39, 42]}, "seebeck_mass_in_electron_masses": {"300 K": [7.0, 7.0, 6.9, 6.5], "600 K": [5.6, 5.6, 5.6, 5.2], "900 K": [4.7, 4.7, 4.6, 4.4]}, "highest_power_factor_over_relaxation_time_1e10_W_per_m_K2_s": {"300 K": 4.6, "600 K": 4.4, "900 K": 3.8}, "doping_at_that_power_factor_per_cm3": {"300 K": 7e+20, "600 K": 1e+21, "900 K": 1e+21}, "seebeck_coefficient_at_that_power_factor_microvolt_per_K": {"300 K": 188, "600 K": 210, "900 K": 238}, "gap_of_these_bands_eV": 7.48}, "structure": {"cell": {"a": 4.505, "b": 10.923, "c": 10.41, "beta": 91.67}, "sites": [["Sr", "4e", 0.0294, 0.1926, 0.0138], ["P", "4e", 0.0698, 0.5125, 0.7834], ["P", "4e", 0.4358, 0.6519, 0.2071], ["O", "4e", 0.0175, 0.121, 0.6431], ["O", "4e", 0.0411, 0.5141, 0.6398], ["O", "4e", 0.1012, 0.6109, 0.1693], ["O", "4e", 0.395, 0.0279, 0.3306], ["O", "4e", 0.4695, 0.6732, 0.348], ["O", "4e", 0.4985, 0.2485, 0.8858]], "relaxed_in": "r²SCAN", "starting_structure": "a calculated one from the Materials Project"}, "ground_state": {"method": "r²SCAN", "program": "dft", "energy_above_hull_meV_per_atom": 7, "magnetic_order": "none"}, "notes_on_the_results": {"notes": ["The holes are so heavy that they may hop rather than move in bands, which the calculation assumes.", "The bands are r²SCAN's, corrected by a fit to HSE06's own levels at 36 k-points. Near the edges the fit misses a point that is left out of it by about 1 meV, on average.", "The bands have a gap of 7.48 eV, against a gap of 6.32 eV in r²SCAN with spin–orbit coupling.", "Within 0.3 eV of their top, the valence bands have maxima at Γ (one valley), at the zone-boundary point k = (0, 0, 0.5) (one valley, 0.05 eV lower), at the zone-boundary point k = (0, 0.5, 0) (one valley, 0.05 eV lower), at a point near k = (0.01, 0, −0.28) (2 valleys, 0.09 eV lower) and further off at other points. Here k is in the reciprocal axes of the conventional cell. Valleys with a barrier of under 15 meV between them count as one. Where two bands cross, the interpolation can make the crossing look like a valley.", "The sums count the calculated bands' states within 1.2 eV of the band edges, with BoltzTraP2's limit on the Fermi function's argument (fd._FD_XMAX) set to 60. For the second set, our script finds the mean squared velocity at each energy in bins of 0.005 meV, on up to eight randomly shifted k-meshes.", "BoltzTraP2 interpolated the bands from 312 k-points that symmetry leaves distinct, and misses further points near the edges by about 1 meV. The crystal's lattice planes lie up to 10.9 Å apart, so each k-point near a band edge was put on a line of 12 across the zone, at right angles to those planes. As a check, the sums were repeated with lines of half as many, and with a Fourier series that is smoother from one line to the next, each time with other random shifts. That changes the given tables of Seebeck coefficients and conductivities by 5% or less, with a coefficient's size taken as at least 86 μV/K and at most 500. Any that it changes by over 5%, or doesn't give, is null, as is an axis's coefficient wherever its conductivity is. So is any mass or power factor that rests on one, or itself changes by over 10%, or whose best doping isn't settled.", "The highest power factor is sought among the dopings of 10¹⁷ to 10²¹ per cm³ that give the coefficient the carriers' own sign, and leave the Fermi level within 0.5 eV of the gap. At 600 and 900 K it is still rising at one of those limits.", "The remaining notes are on the crystal's structure and ground state.", "The crystal lies 7 meV per atom above another structure of this formula, a measured one (COD 8104077) in space group P2_1/c too but with its atoms arranged differently."]}, "run_times": {"this_property": ["r²SCAN+SOC single point with band energies, 4 runs (36 atoms, 20 k-points): from 30 s (bands at 6 k-points) to 95 s (bands at 65 k-points) on 16 vCPUs (AMD EPYC), summing to 4.0 min.", "Gaussian-process model of a hybrid's correction to the bands, 3 runs: 1 to 2 s each on 4 vCPUs (Intel Xeon), summing to 4 s.", "HSE06+SOC single point with band energies, 4 runs (36 atoms, 8 k-points, light settings): from 91 s (bands at 6 k-points) to 2.0 min (bands at 9 k-points) on 32 vCPUs, summing to 7.1 min.", "r²SCAN+SOC single point with band energies, 3 runs (36 atoms, 20 k-points): from 3.2 min (bands at 66 k-points) to 5.3 min (bands at 65 k-points) on 16 vCPUs (Intel Xeon), summing to 12 min.", "BoltzTraP2, band interpolation and Boltzmann transport, 3 runs (36 atoms, 25 bands): from 39 s (223 irreducible k-points) to 44 s (312 irreducible k-points) on 4 vCPUs (AMD EPYC), summing to 2.1 min.", "BoltzTraP2, band interpolation and search for valleys (36 atoms, 25 bands, 122 irreducible k-points): 4 s on 4 vCPUs (AMD EPYC).", "Together these used 8.1 vCPU-hours."]}}